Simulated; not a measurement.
{"formula": "Al2AsP", "space_group": "P-4m2", "property": "surface energy and band edges", "of": {"face": "(0 0 1)", "terminations": ["half a plane of Al, with P at 1.35 Å beneath it as cut", "half a plane of Al, with As at 1.44 Å beneath it as cut"]}, "method": {"name": "r²SCAN on a slab, with HSE06 for the band edges that are marked so", "program": "dft", "known_error": "In our tests on ten faces, ionisation energies were on average 0.4 eV off in HSE06 and 0.8 in r²SCAN, and up to 1.1 and 1.7 too low (MgO), and seven faces' affinities 0.3 and 0.4 eV off on average, and up to 0.9 and 1.2; the surface energy is untested."}, "notes": ["The band edges are the crystal's own, and leave out the face's states in the gap, which either side may hold.", "The cut leaves half of one plane on each side, and a face that ends in a whole plane can have very different values.", "The cut breaks 6.4 Al–As (2.44 Å) and 6.4 Al–P (2.39 Å) bonds per nm², for the two new faces together.", "The slab's two sides differ, so its energy and stress are their means, and any pair of numbers is in the order of the terminations.", "The slab is bare and stoichiometric. A learned potential (PET-OMat) chose its cut and starting positions, from which r²SCAN relaxed it, with its middle held. A reconstruction may have been missed.", "The remaining notes are on the crystal's structure and ground state.", "The gap in r²SCAN is typically 20 to 30% too narrow, by our tests."], "caution": "Some of these results are doubtful; see the notes after them.", "structure": {"cell": {"a": 3.943, "c": 5.578}, "sites": [["Al", "2g", 0, 0.5, 0.2581], ["As", "1a", 0, 0, 0], ["P", "1c", 0.5, 0.5, 0.5]], "relaxed_in": "r²SCAN", "starting_structure": "a calculated one, made by putting other elements into a structure from the Materials Project or the Crystallography Open Database and relaxing it with the learned potential PET-OMat", "slab": {"atoms": 32, "thickness_A": 22.3, "surface_cell": {"a": 5.58, "b": 5.58, "gamma": 90.0}}}, "values": {"mean_surface_energy_J_per_m2": 1.35, "ionisation_energy_eV": [5.66, 5.53], "electron_affinity_eV": [4.07, 3.94], "ionisation_energy_hse06_eV": [5.87, 5.73], "electron_affinity_hse06_eV": [3.96, 3.82], "empty_surface_states_below_conduction_bottom_eV": 0.3, "mean_tensile_surface_stress_averaged_over_directions_N_per_m": -0.2, "outer_atoms_move_out_from_slab_middle_A": [{"Al": -1.27}, {"Al": -1.34}]}, "ground_state": {"method": "r²SCAN", "program": "dft", "energy_above_hull_meV_per_atom": 7, "magnetic_order": "none"}, "notes_on_the_results": {"notes": ["Relaxing moves Al atoms by up to 1.3 Å, so the values are of a face that has rearranged, and may no longer end as it was cut."]}, "run_times": {"this_property": ["The learned potential PET-OMat, first guess at the structure, which DFT may not use (4 atoms): 9 s on 4 vCPUs (AMD EPYC).", "The learned potential PET-OMat, screening and relaxations of candidate slabs, 3 runs (at most 128 atoms): from 26 s (1 face) to 2.5 min (12 faces) on 16 vCPUs (Intel Xeon), summing to 3.4 min.", "r²SCAN single point, 10 runs: from 6 s (8 atoms, 80 k-points) to 38 s (32 atoms, 16 k-points, cell with vacuum) on 4 vCPUs (Intel Xeon), summing to 4.2 min.", "r²SCAN single point, 2 runs (cell with vacuum): 26 s (40 atoms, 12 k-points) and 48 s (32 atoms, 100 k-points) on 16 vCPUs (Intel Xeon).", "r²SCAN single point, 4 runs: from 4 s (4 atoms, 156 k-points) to 38 s (28 atoms, 12 k-points, cell with vacuum) on 4 vCPUs, summing to 61 s.", "r²SCAN relaxation in a fixed cell, 2 runs (cell with vacuum, 4 steps): 8 s (16 atoms, 15 k-points) and 12 s (28 atoms, 9 k-points) on 16 vCPUs (AMD EPYC).", "r²SCAN relaxation in a fixed cell, 4 runs (cell with vacuum): from 15 s (24 atoms, 15 k-points, 5 steps) to 19 s (40 atoms, 9 k-points, 4 steps) on 16 vCPUs (Intel Xeon), summing to 65 s.", "r²SCAN single point with band energies, 3 runs (cell with vacuum): from 33 s (32 atoms, 16 k-points, bands at 24 k-points) to 53 s (40 atoms, 12 k-points, bands at 22 k-points) on 16 vCPUs (Intel Xeon), summing to 2.0 min.", "r²SCAN single point with band energies, 2 runs (4 atoms, bands at 1 k-point): 6 s (72 k-points) and 7 s (108 k-points) on 4 vCPUs (Intel Xeon).", "HSE06 single point (4 atoms, 108 k-points): 5 s on 16 vCPUs (AMD EPYC).", "HSE06 single point, 3 runs (cell with vacuum): from 39 s (16 atoms, 12 k-points) to 47 s (28 atoms, 6 k-points) on 16 vCPUs (Intel Xeon), summing to 2.1 min.", "Together these used 3.1 vCPU-hours.", "These runs were for 3 cuts of its faces together."]}}